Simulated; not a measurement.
{"formula": "GdPS", "space_group": "Pnma", "property": "phonon spectrum", "method": {"name": "harmonic phonons by finite displacements in r²SCAN", "program": "The DFT code for the forces and phonopy 4.13 for the interpolation, with our own scripts for the force constants and sums", "known_error": "In our tests of r²SCAN on magnetic insulators, mostly with a U, the highest optical frequency at Γ, without any longitudinal shift, was typically 1% from the measured one and at worst 35% (17 crystals), and the entropy, which lacks the spins' part, up to 22% too low (4)."}, "notes": ["The force constants are from frozen waves at 8 distinct wavevectors, on a superlattice that is at least 10 Å across.", "Its magnetic state has less symmetry than its space group, as has any distortion that comes with it, which can split modes, and where it makes two kinds of one named point, the softer is listed.", "The sums over the modes are given whether or not the crystal survives to each temperature, and leave out anharmonicity, thermal expansion and the spins' part.", "An instability between the calculated wavevectors could be missed, as could a weak one to a uniform strain.", "The Debye temperature is that of a Debye spectrum with the same mean frequency, and can lie far from the usual one, which rests on the sound waves.", "The dispersion's lines are in the reciprocal axes of the conventional cell, and run from Γ up to the wave that doubles the primitive cell. A point with * is interpolated, which is least sure for the lowest branches, and can make a real mode imaginary. The moments make some equivalent directions unlike. Each line is only one of those, and its indices don't say which. Without the LO–TO splitting, its longitudinal modes may be too low at ζ = 0, and any interpolated point is less sure.", "Wavevectors q are in the reciprocal axes of the conventional cell.", "The remaining notes are on the crystal's structure and ground state.", "r²SCAN can choose the wrong magnetic order, or give one to a crystal that really has none."], "caution": "Some of these results are doubtful; see the notes after them.", "structure": {"cell": {"a": 5.442, "b": 5.391, "c": 16.828}, "sites": [["Gd", "4c", 0.0133, 0.25, 0.1475], ["Gd", "4c", 0.4852, 0.25, 0.8621], ["P", "8d", 0.2011, 0.5408, 0.9971], ["S", "4c", 0.0096, 0.25, 0.317], ["S", "4c", 0.4865, 0.25, 0.6889]], "relaxed_in": "r²SCAN", "starting_structure": "a measured one from the Crystallography Open Database"}, "values": {"has_imaginary_modes": false, "highest_frequency_cm-1": 429, "optical_frequencies_at_gamma_cm-1": [44, 45, 55, 56, 72, 74, 84, 86, 87, 88, 91, 98, 108, 109, 111, 113, 116, 116, 117, 117, 118, 122, 123, 125, 133, 148, 149, 202, 207, 207, 221, 226, 232, 233, 234, 234, 234, 234, 235, 235, 238, 240, 246, 247, 249, 249, 250, 252, 252, 253, 256, 256, 259, 261, 270, 273, 273, 286, 287, 294, 295, 363, 363, 391, 391, 406, 406, 427, 427], "frequencies_at_zone_boundary_cm-1": {"q = (0, 0, 1/2)": [26, 26, 26, 26, 49, 49, 67, 67, 68, 68, 87, 87, 88, 88, 109, 109, 112, 112, 114, 114, 117, 117, 120, 120, 123, 123, 124, 124, 148, 148, 207, 207, 223, 223, 233, 233, 234, 234, 234, 234, 234, 234, 241, 241, 242, 242, 249, 249, 250, 250, 254, 254, 257, 257, 258, 258, 269, 269, 273, 273, 287, 287, 294, 294, 363, 363, 391, 391, 406, 406, 427, 427], "q = (0, 1/2, 0)": [67, 67, 82, 82, 84, 84, 86, 86, 88, 88, 94, 94, 102, 102, 106, 106, 129, 129, 132, 132, 134, 134, 136, 136, 140, 140, 142, 142, 200, 200, 201, 201, 207, 207, 214, 214, 214, 214, 222, 222, 229, 229, 232, 232, 240, 240, 247, 247, 251, 251, 254, 254, 263, 263, 281, 281, 283, 283, 290, 290, 293, 293, 303, 303, 398, 398, 398, 398, 418, 418, 418, 418], "q = (1/2, 0, 0)": [67, 67, 75, 75, 81, 81, 86, 86, 89, 89, 96, 96, 102, 102, 107, 107, 110, 110, 120, 120, 126, 126, 131, 131, 136, 136, 153, 153, 199, 199, 199, 199, 216, 216, 223, 223, 224, 224, 230, 230, 230, 230, 235, 235, 241, 241, 243, 243, 252, 252, 257, 257, 268, 268, 270, 270, 284, 284, 285, 285, 294, 294, 299, 299, 364, 364, 390, 390, 416, 416, 429, 429], "q = (1/2, 0, 1/2)": [68, 68, 75, 75, 75, 75, 88, 88, 92, 92, 96, 96, 101, 101, 105, 105, 110, 110, 120, 120, 126, 126, 130, 130, 137, 137, 153, 153, 199, 199, 200, 200, 215, 215, 223, 223, 225, 225, 227, 227, 229, 229, 238, 238, 241, 241, 244, 244, 252, 252, 256, 256, 268, 268, 270, 270, 284, 284, 284, 284, 294, 295, 299, 299, 364, 364, 390, 390, 416, 416, 429, 429], "q = (0, 1/2, 1/2)": [72, 72, 74, 74, 84, 84, 85, 85, 93, 94, 94, 94, 102, 102, 104, 104, 131, 131, 132, 132, 134, 134, 134, 134, 141, 141, 141, 141, 200, 200, 202, 202, 207, 207, 214, 214, 214, 214, 222, 222, 225, 225, 236, 236, 240, 240, 248, 248, 250, 250, 252, 252, 263, 263, 281, 281, 283, 283, 290, 290, 293, 294, 303, 303, 398, 398, 398, 398, 418, 418, 418, 418], "q = (1/2, 1/2, 0)": [83, 83, 83, 83, 94, 94, 94, 94, 96, 96, 96, 96, 101, 101, 101, 101, 155, 155, 155, 155, 161, 161, 161, 161, 168, 168, 168, 168, 194, 194, 194, 194, 210, 210, 210, 210, 224, 224, 224, 224, 229, 229, 229, 229, 240, 240, 240, 240, 257, 257, 257, 257, 265, 265, 265, 265, 296, 296, 296, 296, 313, 313, 313, 313, 396, 396, 396, 396, 424, 424, 424, 424], "q = (1/2, 1/2, 1/2)": [83, 83, 83, 83, 94, 94, 94, 94, 96, 96, 96, 96, 101, 101, 101, 101, 155, 155, 155, 155, 161, 161, 161, 161, 168, 168, 168, 168, 194, 194, 194, 194, 210, 210, 210, 210, 222, 222, 222, 222, 231, 231, 231, 231, 240, 240, 240, 240, 256, 256, 256, 256, 265, 265, 265, 265, 296, 296, 296, 296, 313, 313, 313, 313, 396, 396, 396, 396, 424, 424, 424, 424]}, "dispersion_cm-1": {"(ζ, 0, 0)": {"ζ = 0": [0, 0, 0, 44, 45, 55, 56, 72, 74, 84, 86, 87, 88, 91, 98, 108, 109, 111, 113, 115, 116, 117, 117, 118, 122, 123, 125, 133, 148, 149, 202, 207, 207, 221, 226, 232, 233, 234, 234, 234, 234, 235, 235, 238, 240, 246, 247, 249, 249, 250, 251, 252, 253, 256, 256, 259, 261, 270, 273, 273, 286, 287, 293, 295, 363, 363, 391, 391, 406, 406, 427, 427], "ζ = 1/4*": [38, 42, 61, 68, 69, 74, 77, 77, 83, 87, 88, 92, 96, 103, 104, 108, 108, 109, 112, 113, 117, 119, 124, 128, 132, 133, 139, 141, 175, 176, 199, 207, 213, 221, 224, 225, 228, 230, 231, 231, 233, 236, 237, 237, 239, 245, 245, 247, 249, 250, 252, 255, 255, 258, 269, 271, 274, 276, 277, 277, 291, 292, 293, 296, 364, 364, 391, 391, 411, 411, 428, 428], "ζ = 1/2": [67, 67, 75, 75, 81, 81, 86, 86, 89, 89, 96, 96, 102, 102, 107, 107, 110, 110, 120, 120, 126, 126, 131, 131, 136, 136, 153, 153, 199, 199, 199, 199, 216, 216, 223, 223, 224, 224, 230, 230, 230, 230, 235, 235, 241, 241, 243, 243, 252, 252, 257, 257, 268, 268, 270, 270, 284, 284, 285, 285, 294, 294, 299, 299, 364, 364, 390, 390, 416, 416, 429, 429]}, "(0, ζ, 0)": {"ζ = 0": [0, 0, 0, 44, 45, 55, 56, 72, 74, 84, 86, 87, 88, 91, 98, 108, 109, 111, 113, 115, 116, 117, 117, 118, 122, 123, 125, 133, 148, 149, 202, 207, 207, 221, 226, 232, 233, 234, 234, 234, 234, 235, 235, 238, 240, 246, 247, 249, 249, 250, 251, 252, 253, 256, 256, 259, 261, 270, 273, 273, 286, 287, 293, 295, 363, 363, 391, 391, 406, 406, 427, 427], "ζ = 1/4*": [39, 46, 61, 71, 71, 78, 80, 82, 84, 86, 88, 90, 100, 104, 105, 106, 110, 112, 115, 124, 125, 129, 130, 130, 130, 132, 134, 136, 166, 168, 201, 206, 207, 215, 215, 221, 221, 223, 231, 232, 234, 235, 237, 242, 244, 246, 246, 247, 250, 250, 256, 259, 259, 259, 266, 267, 268, 269, 284, 285, 285, 288, 299, 300, 378, 378, 396, 396, 410, 410, 426, 426], "ζ = 1/2": [67, 67, 82, 82, 84, 84, 86, 86, 88, 88, 94, 94, 102, 102, 106, 106, 129, 129, 132, 132, 134, 134, 136, 136, 140, 140, 142, 142, 200, 200, 201, 201, 207, 207, 214, 214, 214, 214, 222, 222, 229, 229, 232, 232, 240, 240, 247, 247, 251, 251, 254, 254, 263, 263, 281, 281, 283, 283, 290, 290, 293, 293, 303, 303, 398, 398, 398, 398, 418, 418, 418, 418]}, "(0, 0, ζ)": {"ζ = 0": [0, 0, 0, 44, 45, 55, 56, 72, 74, 84, 86, 87, 88, 91, 98, 108, 109, 111, 113, 115, 116, 117, 117, 118, 122, 123, 125, 133, 148, 149, 202, 207, 207, 221, 226, 232, 233, 234, 234, 234, 234, 235, 235, 238, 240, 246, 247, 249, 249, 250, 251, 252, 253, 256, 256, 259, 261, 270, 273, 273, 286, 287, 293, 295, 363, 363, 391, 391, 406, 406, 427, 427], "ζ = 1/4*": [13, 13, 27, 38, 38, 60, 61, 67, 72, 72, 86, 87, 88, 90, 108, 109, 110, 112, 114, 116, 116, 116, 117, 119, 121, 123, 125, 130, 148, 149, 207, 207, 221, 221, 225, 232, 233, 234, 234, 234, 234, 235, 236, 239, 239, 245, 247, 249, 249, 251, 253, 253, 255, 256, 257, 259, 262, 273, 273, 275, 286, 287, 294, 294, 363, 363, 391, 391, 406, 406, 427, 427], "ζ = 1/2": [26, 26, 26, 26, 49, 49, 67, 67, 68, 68, 87, 87, 88, 88, 109, 109, 112, 112, 114, 114, 117, 117, 120, 120, 123, 123, 124, 124, 148, 148, 207, 207, 223, 223, 233, 233, 234, 234, 234, 234, 234, 234, 241, 241, 242, 242, 249, 249, 250, 250, 254, 254, 257, 257, 258, 258, 269, 269, 273, 273, 287, 287, 294, 294, 363, 363, 391, 391, 406, 406, 427, 427]}}, "density_of_states": {"bin_width_cm-1": 25, "percent_of_modes": [0, 1, 4, 13, 9, 9, 4, 3, 10, 15, 11, 8, 3, 0, 1, 4, 3, 2]}, "mean_frequency_cm-1": 209, "mean_frequency_by_element_cm-1": {"Gd": 112, "P": 268, "S": 248}, "debye_temperature_of_the_mean_frequency_K": 402, "widest_gap_cm-1": 50, "branch_groups": [{"branches": 64, "range_cm-1": [0, 313], "kinetic_energy_percent": {"Gd": 37, "S": 37, "P": 25}}, {"branches": 4, "range_cm-1": [363, 399], "kinetic_energy_percent": {"P": 100}}, {"branches": 4, "range_cm-1": [406, 429], "kinetic_energy_percent": {"P": 100}}], "zero_point_energy_meV_per_atom": 38.9, "vibrational_free_energy_meV_per_atom": {"50 K": 39, "100 K": 36, "200 K": 20, "298 K": -5, "600 K": -125, "1000 K": -342}, "vibrational_entropy_J_per_K_mol_atoms": {"50 K": 2.5, "100 K": 8.8, "200 K": 20.5, "298 K": 29.1, "600 K": 45.7, "1000 K": 58.2}, "isochoric_heat_capacity_J_per_K_mol_atoms": {"50 K": 5.4, "100 K": 13.1, "200 K": 20.3, "298 K": 22.6, "600 K": 24.3, "1000 K": 24.7}, "isochoric_specific_heat_at_298_K_J_per_g_K": 0.308, "mean_on_site_force_constant_N_per_m": {"Gd": 134, "P": 152, "S": 120}, "rms_displacement_along_one_axis_at_298_K_Å": {"Gd": 0.074, "P": 0.083, "S": 0.077}, "rms_displacement_along_one_axis_at_0_K_Å": {"Gd": 0.033, "P": 0.05, "S": 0.048}, "rms_displacement_by_axis_at_298_K_Å": {"Gd": {"a": 0.071, "b": 0.07, "c": 0.081}, "P": {"a": 0.084, "b": 0.082, "c": 0.082}, "S": {"a": 0.075, "b": 0.073, "c": 0.081}}}, "ground_state": {"method": "r²SCAN", "program": "dft", "energy_above_hull_meV_per_atom": 0, "magnetic_order": "antiferromagnetic"}, "notes_on_the_results": {"notes": ["No Born charges could be had, so the LO–TO splitting is left out near Γ, and the top of each band of modes may be too low. So may the highest frequency, and any gap between the bands may be too wide or not be real.", "The zone's boundary is listed only where a wave doubles the cell. The softest mode there has 74% of its kinetic energy on Gd, 14% on S and 12% on P, and moves the atoms mostly along a.", "The forces are those of its calculated antiferromagnetic order at 0 K.", "The remaining notes are on the crystal's structure and ground state.", "Learned potentials relaxed some other structures of this formula and put them higher, and DFT didn't calculate them, so one may still be lower.", "At its size, the gap in r²SCAN is typically 20 to 40% too narrow, by our tests, and can be under half the real one."]}, "run_times": {"this_property": ["r²SCAN single point, 334 runs (spin-polarised): from 1.7 min (48 atoms, 64 k-points) to 8.7 min (96 atoms, 32 k-points) on 16 vCPUs, summing to 24 h.", "PBEsol single point, 3 runs (48 atoms, spin-polarised): from 18 s (16 k-points) to 53 s (64 k-points) on 16 vCPUs (AMD EPYC), summing to 1.7 min.", "PBEsol relaxation (48 atoms, 18 k-points, spin-polarised, 8 steps): 74 s on 16 vCPUs (AMD EPYC).", "PBEsol single point with band energies, 2 runs (48 atoms, 50 k-points, spin-polarised): 62 s (bands at 15 k-points) and 2.0 min (bands at 70 k-points) on 16 vCPUs (AMD EPYC).", "phonopy, phonon spectrum and thermal properties from given force constants (24 atoms): 3 s on 4 vCPUs (AMD EPYC).", "phonopy, phonon density of states from given force constants (24 atoms): 2 s on 4 vCPUs (AMD EPYC).", "phonopy, phonon dispersion from given force constants (24 atoms): 2 s on 4 vCPUs (AMD EPYC).", "Together these used 386 vCPU-hours."]}}